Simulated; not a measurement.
{"formula": "Pd9Zn2Bi", "space_group": "P4/mmm", "property": "orbital make-up of the electronic states", "method": {"name": "r²SCAN, with Löwdin's projections of the states", "program": "our DFT code", "known_error": "In our tests on 61 crystals, our DFT code and VASP agreed within 0.05 eV on a centre and 1 point on a share nine times in ten, but another choice of orbitals often changes a share by 10 to 60% of itself, and typically moves a centre by 0.1 eV, or by 0.3 for an early metal's d and 0.7 for a metal's p."}, "notes": ["Our DFT code projects the states on free atoms' orbitals, made orthogonal by Löwdin's method, and our own script averages over energy, so counts and shares are approximate.", "A shell's centre is the mean energy of the middle 80% of its filled states, over all its element's atoms, and its marks are the means around their 10% and 90% points. Its count includes its share of the bonds, so a formally empty shell has one too.", "In our tests against measurement (in arXiv:1505.05245 and arXiv:2007.11150), r²SCAN put the d states of Zn and Cd 1.6 to 3.2 eV too high.", "Energies are from the Fermi level, and states are counted down to −12 eV, or −17 for Zn 3d, Bi 6s and Bi 6p. A shell may have gaps between its marks, so its centre is a mean and needn't be a level. Weight in a distant band can pull a mark far out, and the centre too.", "Densities of states are of both spins, and are converged to about 5%, except beside narrow peaks and in dips. Those at the Fermi level are averaged over about 0.1 eV, so beside a steep edge they take in its tail.", "The rest of the states lies in shells that aren't named, such as most elements' outer s, or in no orbital, as between the atoms. Most metals' empty p shells aren't projected on, so their neighbours' counts and shares take in part of that weight.", "These states are calculated without spin–orbit coupling, which would split Bi 6p."], "structure": {"cell": {"a": 3.977, "c": 11.709}, "sites": [["Pd", "1a", 0, 0, 0], ["Pd", "2e", 0, 0.5, 0.5], ["Pd", "2g", 0, 0, 0.3404], ["Pd", "4i", 0, 0.5, 0.1816], ["Zn", "2h", 0.5, 0.5, 0.3434], ["Bi", "1c", 0.5, 0.5, 0]], "relaxed_in": "r²SCAN", "starting_structure": "a calculated one from the Alexandria database"}, "values": {"filled_shells": {"Pd 4d": {"electrons_per_atom": 9.4, "centre_eV": -2.59, "lower_mark_eV": -4.5, "upper_mark_eV": -0.8}, "Zn 3d": {"electrons_per_atom": 10.0, "centre_eV": -6.89, "lower_mark_eV": -7.0, "upper_mark_eV": -6.3}, "Bi 6s": {"electrons_per_atom": 1.8, "centre_eV": -11.03, "lower_mark_eV": -12.6, "upper_mark_eV": -1.7}, "Bi 6p": {"electrons_per_atom": 2.9, "centre_eV": -4.52, "lower_mark_eV": -6.2, "upper_mark_eV": -1.3}}, "states_at_the_fermi_level_per_eV_per_atom": 0.8, "mean_states_per_eV_per_atom_in_ranges_from_the_fermi_level": {"−1.5 to 0 eV": 1.33, "−0.3 to 0 eV": 0.98, "0 to 0.3 eV": 0.57, "0 to 1.5 eV": 0.32}, "shares_at_the_fermi_level_percent": {"Pd 4d": 82, "Bi 6p": 2, "the rest": 15}, "states_at_the_fermi_level_per_eV_per_atom_of_its_element": {"Pd 4d": 0.87, "Zn 3d": 0.012, "Bi 6s": 0.035, "Bi 6p": 0.23}}, "ground_state": {"method": "r²SCAN", "program": "our DFT code", "energy_above_hull_meV_per_atom": 44, "magnetic_order": "none"}, "notes_on_the_results": {"notes": ["Within 1.5 eV of the Fermi level the density of states, per eV and atom and averaged over about 0.1 eV, is highest (2.49) at the lower end of that range. Within 1.5 eV of the Fermi level it is lowest (0.19) at +0.75 eV."]}, "run_times": {"this_property": ["Our DFT code, r²SCAN single point with density of states (12 atoms, 243 k-points, 1,734-point k-mesh for the density of states): 27 s on 16 vCPUs (AMD EPYC)."]}}